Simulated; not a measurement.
{"formula": "SrScIn2", "space_group": "Pmma", "property": "relaxed structure and formation energy", "method": {"name": "r²SCAN", "program": "dft", "known_error": "On alloys and other crystals with few anions or none in our tests, it missed measured formation enthalpies by 0.05 eV per atom and volumes by 1.5% on average. Its competing phases and elements may have used any of our builds. Put on one zero, their energies agreed within 0.13 meV per atom in nine of ten, but about one magnetic run in fifty ended in another state."}, "notes": ["A learned potential took the relaxation's first steps, and DFT finished it. No distortion of lower symmetry was looked for, except any that an order of spins or orbitals brings, so the crystal may be unstable against one.", "The hull is built from a list of measured and predicted phases of these elements, in the same method. Most of those were relaxed by a learned potential and then loosely by DFT, which in a few left the potential's cell as it was.", "In our tests the cohesive energies of 22 transition metals missed by 0.4 eV per atom on average, and a compound carries its elements' errors in proportion.", "The states at the Fermi level are averaged over about 0.1 eV.", "The formation energy is relative to fcc Sr (ferromagnetic in r²SCAN, unlike the real metal; the moments lower that metal by about 8 meV per Sr atom), hcp Sc (ferromagnetic in r²SCAN, unlike the real metal; the moments lower that metal by about 40 meV per Sc atom) and tetragonal In.", "Our list of phases has no other structure of this formula, so none was compared."], "structure": {"cell": {"a": 7.403, "b": 3.71, "c": 7.906}, "sites": [["Sr", "2e", 0.25, 0, 0.0176], ["Sc", "2e", 0.25, 0, 0.4697], ["In", "4j", 0.0297, 0.5, 0.7061]], "relaxed_in": "r²SCAN", "before_relaxation": {"source": "a calculated one from the Alexandria database", "space_group": "Pmma", "cell": {"a": 7.498, "b": 3.744, "c": 7.837}, "sites": [["Sr", "2e", 0.25, 0, 0.0112], ["Sc", "2e", 0.25, 0, 0.4805], ["In", "4j", 0.0183, 0.5, 0.7089]]}}, "values": {"formation_energy_eV_per_atom": -0.515, "energy_above_hull_meV_per_atom": 45, "cohesive_energy_eV_per_atom": 3.17, "band_gap_eV": 0.0, "states_at_fermi_level_per_eV_per_atom": 0.56, "unenhanced_sommerfeld_coefficient_mJ_per_K2_per_mol_of_atoms": 1.31, "density_g_per_cm3": 5.54, "volume_Å3_per_atom": 27.14, "magnetic_order": "none", "dimensions_of_bonding": 3, "is_polar": false, "nearest_neighbours_Å": {"Sc–In": 3.1, "Sr–In": 3.49}, "neighbours": {"Sr": "8 In (4 at 3.49 and 4 at 3.54 Å), 1 Sc at 3.57 Å and 4 Sr at 3.71 Å", "Sc": "8 In (4 at 3.10 and 4 at 3.11 Å) and 1 Sr at 3.57 Å", "In": "4 Sc (2 at 3.10 and 2 at 3.11 Å), 4 In (1 at 3.26, 1 at 3.29 and 2 at 3.71 Å) and 4 Sr (2 at 3.49 and 2 at 3.54 Å)"}, "shortest_distances_of_other_pairs_Å": {"Sc–Sc": 3.71}, "lowest_mixture_of_other_formulas": [{"formula": "ScIn", "space_group": "P4/mmm", "share_of_atoms": 0.5, "formation_energy_eV_per_atom": -0.556, "structure_is_from": "the Materials Project"}, {"formula": "SrIn", "space_group": "Fdd2", "share_of_atoms": 0.5, "formation_energy_eV_per_atom": -0.564, "structure_is_from": "the Materials Project"}], "energy_above_that_mixture_meV_per_atom": 45}, "notes_on_the_results": {"notes": ["No lower state came from starting with parallel or opposed spins."]}, "run_times": {"relaxation_and_ground_state": ["The learned potential PET-MAD, first guess at the structure, which DFT may not use (8 atoms): 12 s on 4 vCPUs (AMD EPYC).", "r²SCAN single point, 8 runs (8 atoms): from 16 s to 36 s (both of those: 160 k-points, spin-polarised, light settings) on 4 vCPUs (Intel Xeon), summing to 3.2 min.", "r²SCAN single point, 4 runs (16 atoms, spin-polarised, light settings): from 8 s (96 k-points) to 12 s (80 k-points) on 16 vCPUs, summing to 38 s.", "r²SCAN relaxation, 2 runs (8 atoms, 6 steps): 9 s (200 k-points) and 45 s (400 k-points) on 16 vCPUs.", "r²SCAN single point with band energies (8 atoms, 216 k-points, bands at 195 k-points): 6 s on 16 vCPUs (AMD EPYC).", "Together these used 40 vCPU-minutes."]}}